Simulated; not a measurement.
{"formula": "InI", "space_group": "Cmcm", "property": "the electronic and static permittivities, Born charges and optical vibrations at Γ", "method": {"name": "the dielectric response, starting from the crystal as relaxed in PBE+D3", "program": "our DFT code", "run_in": "PBE+D3", "as_run": ["Our DFT code calculated the response to a field and the vibrations at Γ by perturbation theory in PBE+D3, for the relaxed crystal."], "by_quantity": ["birefringence: PBE+D3, of the electrons alone, at long wavelengths; in size", "refractive index: PBE+D3, of the electrons alone, at long wavelengths"], "in_general": "Perturbation theory gives the electronic permittivity and, except in most magnets, the Born charges. Where it can't take the ground state's functional, another stands in. Harmonic vibrations give the ions' part. Against measurements, r²SCAN's electronic permittivity was typically 5% off (HSE06's 2%), at worst 31% high or 66% low, and the top frequency 3%. Across 120 crystals, r²SCAN's static permittivity was typically 4% off below 20, and 21% above. Our DFT code gives the electrons' response and force constants. A repeat uses VASP. Our own scripts take slopes where runs give only forces or Berry phases, impose symmetry and sum rules, find the modes, and apply Gonze and Lee's formulas.", "caveats": ["In our tests r²SCAN's ε∞ was 7% above measurement in GaAs, but 29% in Cu₂O, whose band edge has d states."]}, "notes": ["Our DFT code calculated the response to a field and the vibrations at Γ by perturbation theory in PBE+D3, for the relaxed crystal."], "caution": "Some of these results are doubtful; see the notes after them.", "values": {"electronic_permittivity": 10.01, "static_permittivity": 36.0, "refractive_index": 3.164, "birefringence": 0.275, "lowest_optical_vibration_at_Γ_in_cm⁻¹": 24, "highest_vibration_at_Γ_without_the_longitudinal_shift_in_cm⁻¹": 88, "highest_vibration_at_Γ_with_the_longitudinal_shift_in_cm⁻¹": 106}, "structure": {"cell": {"a": 4.774, "b": 12.63, "c": 4.756}, "sites": [["In", "4c", 0, 0.0992, 0.25], ["I", "4c", 0, 0.3551, 0.25]], "relaxed_in": "PBE+D3", "starting_structure": "a measured one from the Crystallography Open Database"}, "notes_on_the_results": {"notes": ["Electronic permittivity ε∞, with the ions held: 9.25 along a, 9.78 along b and 11.00 along c, with a mean of 10.01. Well below the gap and above the vibrations, the mean gives a refractive index of 3.164, and the birefringence is 0.275. In PBE+D3, whose gaps are usually too narrow, the least direct gap is only 1.12 eV, so the index and the figures that follow from it may be too large. In our tests r²SCAN's ε∞ was 7% above measurement in GaAs, but 29% in Cu₂O, whose band edge has d states.", "Born charges in e, as means over directions: In +2.56, I −2.56.", "Static permittivity, with the ions free and the cell held: 31.7 along a, 31.4 along b and 45.0 along c, with a mean of 36.0. Of the 26.0 that the ions add to the mean, 11.3 comes from the vibration at 47 cm⁻¹ (kinetic energy 53% In and 47% I), 7.50 from that at 57 cm⁻¹ (53% In and 47% I) and 7.20 from that at 59 cm⁻¹ (53% In and 47% I). The polar vibrations' mean frequency, weighted by what each adds and taken over inverse squares, is 52 cm⁻¹.", "Optical vibrations at Γ, without the longitudinal shift, in cm⁻¹: 24, 42, 47*, 57, 57*, 59*, 70, 74, 88. Those marked * are infrared-active. The lowest one's kinetic energy is 91% In, and the highest one's 52% In and 48% I. With the field that a long polar wave brings, the highest frequency in any direction is 106 cm⁻¹."], "on_the_method": {"caveats": ["In PBE+D3, whose gaps are usually too narrow, the least direct gap is only 1.12 eV, so the index and the figures that follow from it may be too large."]}}, "run_times": {"this_calculation": ["Our DFT code, PBE+D3 DFPT Γ-point phonons, permittivity and Born charges with their ground state (4 atoms, 160 k-points, 1,920-point non-uniform k-mesh for the field's response in a reduced basis): 4.3 min on 16 vCPUs (AMD EPYC)."]}}